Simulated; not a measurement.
{"formula": "LaPd2", "space_group": "P6/mmm", "property": "relaxed structure and formation energy", "method": {"name": "r²SCAN", "program": "dft", "known_error": "On alloys and other crystals with few anions or none in our tests, it missed measured formation enthalpies by 0.05 eV per atom and volumes by 1.5% on average. Its competing phases and elements may have used any of our builds. Put on one zero, their energies agreed within 0.13 meV per atom in nine of ten, but about one magnetic run in fifty ended in another state."}, "notes": ["The hull is built from a list of measured and predicted phases of these elements, in the same method. Most of those were relaxed by a learned potential and then loosely by DFT, which in a few left the potential's cell as it was.", "In our tests the cohesive energies of 22 transition metals missed by 0.4 eV per atom on average, and a compound carries its elements' errors in proportion.", "The states at the Fermi level are averaged over about 0.1 eV."], "caution": "Some of these results are doubtful; see the notes after them.", "values": {"formation_energy_eV_per_atom": -0.774, "energy_above_hull_meV_per_atom": 85, "cohesive_energy_eV_per_atom": 4.82, "band_gap_eV": 0.0, "states_at_fermi_level_per_eV_per_atom": 0.53, "unenhanced_sommerfeld_coefficient_mJ_per_K2_per_mol_of_atoms": 1.25, "density_g_per_cm3": 8.63, "volume_Å3_per_atom": 22.57, "magnetic_order": "none", "dimensions_of_bonding": 3, "is_polar": false, "nearest_neighbours_Å": {"Pd–Pd": 2.61, "La–Pd": 3.24}, "neighbours": {"La": "12 Pd at 3.24 Å and 2 La at 3.83 Å", "Pd": "3 Pd at 2.61 Å and 6 La at 3.24 Å"}, "lowest_mixture_of_other_formulas": [{"formula": "La3Pd5", "space_group": "Fdd2", "share_of_atoms": 0.667, "formation_energy_eV_per_atom": -0.879, "structure_is_by_analogy": true}, {"formula": "LaPd3", "space_group": "Pm-3m", "share_of_atoms": 0.333, "formation_energy_eV_per_atom": -0.82, "structure_is_from": "the Materials Project"}], "energy_above_that_mixture_meV_per_atom": 85}, "structure": {"cell": {"a": 4.519, "c": 3.828}, "sites": [["La", "1a", 0, 0, 0], ["Pd", "2d", "1/3", "2/3", 0.5]], "relaxed_in": "r²SCAN", "before_relaxation": {"source": "a guess, made by putting other elements into a known structure and scaling its cell", "space_group": "P6/mmm", "cell": {"a": 4.275, "c": 4.361}, "sites": [["La", "1a", 0, 0, 0], ["Pd", "2d", "1/3", "2/3", 0.5]]}}, "notes_on_the_results": {"notes": ["DFT reaches this structure both by itself and after a learned potential has taken the relaxation's first steps. No distortion of lower symmetry was looked for, except any that an order of spins or orbitals brings, so the crystal may be unstable against one.", "The crystal's relaxation moved far from the starting structure.", "The formation energy is relative to double hcp La and fcc Pd (ferromagnetic in r²SCAN, unlike the real metal; the moments lower that metal by about 10 meV per Pd atom).", "Another structure of this formula, one from Alexandria in space group Cmcm, lies 63 meV per atom below the crystal. That structure has a formation energy of −0.837 eV per atom and 21.3 Å³ per atom, and is listed with 6 atoms in its primitive cell. On its own mesh of k-points, that structure's gap is zero in r²SCAN.", "No lower state came from starting with parallel spins."]}, "run_times": {"relaxation_and_ground_state": ["The learned potential PET-MAD, first guess at the structure, which DFT may not use (3 atoms): 10 s on 4 vCPUs (AMD EPYC).", "r²SCAN single point, 5 runs (3 atoms): from 5 s (576 k-points, light settings) to 14 s (150 k-points, spin-polarised) on 4 vCPUs (Intel Xeon), summing to 44 s.", "r²SCAN relaxation, 3 runs (3 atoms): from 8 s (252 k-points, 6 steps) to 14 s (294 k-points, 8 steps) on 4 vCPUs (Intel Xeon), summing to 33 s.", "r²SCAN relaxation (3 atoms, 3,825 k-points, 6 steps): 7 s on 16 vCPUs (Intel Xeon).", "r²SCAN single point with band energies (3 atoms, 810 k-points, bands at 263 k-points): 10 s on 4 vCPUs (Intel Xeon).", "Together these used 8.3 vCPU-minutes."]}}